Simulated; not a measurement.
{"formula": "Na3Cr3VO8", "space_group": "C2", "property": "magnetic ground state among collinear orders", "method": {"name": "r²SCAN+U (U = 1 eV on Cr and 1 eV on V)", "program": "dft", "known_error": "On oxides and halides with a U in our tests, it told rightly whether a magnet has a net moment or is an antiferromagnet in 158 of 184, missed measured ordered moments by 0.3 μB on average, and gave an order to 10 of 11 that really have none. Its competing phases and elements may have used any of our builds. Put on one zero, their energies agreed within 0.13 meV per atom in nine of ten, but about one magnetic run in fifty ended in another state."}, "notes": ["The moments are spins alone, and a site's is that within a sphere whose radius is about 0.4 of its atom's shortest bond.", "A label such as Cr2 counts that element's sites, in the structure's order.", "In our tests on oxides, the gap in r²SCAN with a U missed measured ones by 0.5 eV on average, and was about as often too wide as too narrow.", "With a U, an order of the d orbitals can distort a crystal far more than it really does."], "caution": "Some of these results are doubtful; see the notes after them.", "values": {"magnetic_order": "antiferromagnetic", "kind_of_order_is_decided_in_this_method": false, "net_moment_μB_per_formula_unit": 0.0, "site_moments_μB": {"Cr2": [2.43, -2.43], "Cr1": [2.44, -2.44], "V": [0.79, -0.79]}, "list_of_orders": [{"order": "the ground state's order (spins opposed in 2/3 of the Cr–Cr pairs at 2.96 Å, 2/3 of the Cr–V pairs at 2.96 Å, 1/3 of the Cr–Cr pairs at 5.13 Å and 1/3 at 5.64 Å)", "energy_meV_per_magnetic_atom": -16.0}, {"order": "spins opposed in 2/3 of the Cr–Cr pairs at 2.96 Å, 2/3 of the Cr–V pairs at 2.96 Å, 1/3 of the Cr–Cr pairs at 5.13 Å and 2/3 at 5.64 Å", "energy_meV_per_magnetic_atom": -15.9}, {"order": "spins opposed in 2/3 of the Cr–Cr pairs at 2.96 Å, 1/3 of the Cr–V pairs at 2.96 Å, 2/3 of the Cr–Cr pairs at 5.13 Å and 1/3 at 5.64 Å", "energy_meV_per_magnetic_atom": -15.9}, {"order": "Cr opposed to V (spins opposed in none of the Cr–Cr pairs at 2.96 Å, all of the Cr–V pairs at 2.96 Å, none of the Cr–Cr pairs at 5.13 Å and none at 5.64 Å)", "energy_meV_per_magnetic_atom": -4.4}, {"order": "parallel spins", "energy_meV_per_magnetic_atom": 0}]}, "structure": {"cell": {"a": 10.238, "b": 5.882, "c": 6.38, "beta": 122.26}, "sites": [["Na", "2a", 0, 0, 0], ["Na", "4c", 0.2498, 0.2476, 0.9997], ["Cr", "2b", 0, 0.5004, 0.5], ["Cr", "4c", 0.249, 0.746, 0.4988], ["V", "2b", 0, 0.9996, 0.5], ["O", "4c", 0.0171, 0.7586, 0.3103], ["O", "4c", 0.0183, 0.2415, 0.3126], ["O", "4c", 0.2272, 0.9964, 0.6926], ["O", "4c", 0.2317, 0.4964, 0.6967]], "relaxed_in": "r²SCAN+U (U = 1 eV on Cr and 1 eV on V)", "starting_structure": "a calculated one from the Alexandria database"}, "ground_state": {"method": "r²SCAN+U", "program": "dft", "energy_above_hull_meV_per_atom": 23}, "notes_on_the_results": {"notes": ["By their coarse meshes of k-points, the list's energies can be several meV off.", "The crystal's structure is within 0.1 Å of space group R-3m.", "The crystal's relaxation began in space group R-3m with 15 atoms in the primitive cell, and didn't keep that symmetry.", "The magnetic order is undecided, since the lowest states are too close to rank with confidence. One of them has a net moment of 2.0 μB per formula unit, and the values are for another. Spins are opposed in all of the Cr1–Cr2 pairs at 2.93 Å and in all of the Cr1–V pairs at 2.94 Å. The spins form (010) layers 1.5 Å apart, two up and two down.", "This is the lowest state found from 21 collinear starts. The list's distances and energies, per Cr or V atom, are from rougher runs with fewer k-points, on the structure relaxed from parallel spins. With the two compared states relaxed and with the full k-points, this state lies 19.4 meV per Cr or V atom below parallel spins. The list leaves out further states, from −15.8 up.", "The electrons with a U may settle in several states, and this is the lowest that a search found in this cell. The orbitals with a U have less symmetry than the starting structure, and the atoms were free to follow. A run that starts from free atoms' orbitals, with high parallel spins, ends instead in a metal. That lies 16 meV per atom above the lowest state that a search of the orbitals finds, with both on a starting guess that a learned potential had relaxed and DFT hadn't."]}}